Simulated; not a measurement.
{"material": "amorphous SiO₂/largely crystalline HfO₂ with an oxide layer of 50% Mg and 50% Sc, at 10.9×10¹⁴ cations/cm²", "family": "thinner and thicker dipole layers between amorphous silica and largely crystalline hafnia", "design": {"dopant": "Sc", "codopant": "Mg", "share": 50, "cations": 12}, "added_cations_1e14_per_cm2": {"Mg": 5.44, "Sc": 5.44}, "method": "Learned potentials made this structure. NEP89 quenched the two films, and PET-MAD relaxed them, and then, with every mass set to 25 u, melted the middle of the stack at 5000 K, held it at 3200 K for 4.5 ps, cooled it to 1400 K in 9 ps and then to 100 K, and relaxed it. r²SCAN at 500 eV (PAW, Γ point, dipole correction) then relaxed it for up to 12 steps, towards 0.12 eV/Å. Atoms tagged 0 stayed where the potentials put them, and those tagged 2 moved as one body. The undoped stacks' and crystalline oxides' values were calculated beforehand in the DFT code, with the same PAW files. A threshold shift is the vacuum step of a blank, which is the same stack with a layer of HfO₂, less this stack's. The blank's layer has as many cations as this one. What HSE06 adds to the blank is taken from a blank with eight. No cell was tested for whether bonds still join the silica to the hafnia.", "check_against_measurements": "At this dose the method failed its check. With La, Al and Y, mean shifts from the blank were 0.37 V off, where predicting no shift gives 0.29, though the three came out in the measured order. From the stack with no layer, which wasn't the check's zero, they were 0.20 V off. The measured values were interpolated or scaled from other doses, and the other elements and quantities are unchecked at this one. Measured with Mg alone, in other stacks: −0.2 V (Ritzenthaler et al., ICICDT 2015) and −0.5 V (Sato et al., VLSI Symposium 2008), both at unknown doses. Measured with Sc alone, in other stacks: −0.05 V for a whole film of its oxide, with fixed charge taken out (Adachi et al., ECS Transactions 11(4), 157, 2007).", "limits": "There is no silicon channel, gate metal or fixed charge, and the layer was put at the interface by hand. The potentials have no explicit long-range electrostatics. PET-MAD's energies favour large dipoles more than r²SCAN's do, so it probably exaggerates differences between layers. The slab's free faces can set its gap. The melt's height is fixed by an assumed volume for each oxide, which the added thickness mostly repeats.", "note": "This is one small glass. Its step scatters from glass to glass by 0.6 to 1.2 V, depending on the layer, so only the mean of many is a prediction. A state's shares are as the DFT code divides it among the atoms, and another division would give other shares.", "zero_of_the_shifts": "The blank only adds HfO₂ to HfO₂, which should shift nothing, yet its vacuum step lies 0.41 ± 0.05 V from that of the stack with no layer, for an unknown cause. So the zero of these shifts is unsure by about that much, and those from the blank were mostly more negative than the measured ones.", "threshold_shift_of_all_cells_V": {"mean": -0.558, "standard_error": 0.078, "cells": 127, "mean_from_the_stack_with_no_layer": -0.146}, "r2SCAN": {"vacuum_step_hafnia_less_silica_eV": -0.859, "slab_gap_eV": 4.208, "highest_filled_state_shares": {"O": 0.95, "Si": 0.0, "Hf": 0.04, "Sc": 0.0, "Mg": 0.0}, "lowest_empty_state_shares": {"O": 0.48, "Si": 0.07, "Hf": 0.04, "Sc": 0.24, "Mg": 0.17}, "threshold_shift_V": -1.011, "largest_force_left_eV_per_angstrom": 0.375, "dopants": {"Mg": {"effective_coordination_number": 4.14, "oxygen_bond_angstrom": 2.024, "share_of_its_oxygens_on_Si": 0.64, "share_of_its_oxygens_on_Hf": 0.36}, "Sc": {"effective_coordination_number": 4.75, "oxygen_bond_angstrom": 2.073, "share_of_its_oxygens_on_Si": 0.54, "share_of_its_oxygens_on_Hf": 0.42}}, "Si_O_Si_bridges": 38, "oxygens_on_one_Si": 20, "O_O_bonds": 0}, "structure_from_the_learned_potentials": {"cell_angstrom": [10.5, 10.5, 29.0], "elements": "O Si Si O Si Si O O O O O O O O Si Si O Si O O Si O Si O O O O O O O O O Si Si Si Si O Si O O O O O O O O O Si Si Si O O Si O Si Si Si O O Si O Si O O O O O O O O Si O O O O Hf O Hf Hf O O Hf O O Hf O O O O O O O O O Hf O O O O Hf Hf O Hf Hf Hf O O Hf O Hf O O Hf Hf Hf O Hf O Hf Hf O Hf O O O O O O O O O O O O Hf O O Hf O O Hf Hf O O O O O O O Sc Sc Mg O O Sc Sc Mg O O Sc O Mg Sc Mg O O O Mg Mg O O", "tags": "001111010100100111101010100001111000001110011111100001000101111000001001212112212111211222221112121212211222212222211212111111122121111222211212111111111111111111111111111", "positions_angstrom": [[3.792, 8.636, 7.552], [7.759, 6.128, 5.819], [9.651, 0.954, 9.203], [3.315, 0.916, 13.599], [0.014, 8.679, 8.806], [1.558, 0.958, 11.315], [2.529, 9.743, 5.623], [3.969, 5.191, 9.725], [0.84, 8.974, 7.426], [9.662, 7.316, 8.905], [9.82, 1.981, 7.955], [0.315, 0.647, 5.935], [0.974, 8.67, 10.118], [5.934, 2.507, 5.529], [5.158, 8.145, 8.293], [7.452, 0.504, 11.176], [9.228, 6.364, 14.847], [3.136, 1.441, 8.935], [6.194, 0.416, 10.115], [5.305, 6.587, 7.911], [8.752, 7.209, 13.551], [7.894, 6.068, 7.43], [5.368, 4.611, 12.576], [7.062, 10.428, 5.483], [6.559, 3.001, 9.663], [6.581, 5.103, 5.371], [7.075, 1.338, 7.681], [5.059, 8.904, 5.246], [7.426, 7.683, 5.41], [4.808, 8.344, 9.846], [1.398, 10.158, 12.338], [6.923, 1.222, 12.539], [7.608, 3.975, 10.482], [0.003, 4.905, 5.958], [1.467, 10.311, 6.708], [2.9, 5.617, 5.752], [6.392, 8.9, 7.551], [5.436, 4.038, 5.836], [4.077, 3.864, 11.894], [3.129, 8.815, 13.91], [8.278, 9.706, 11.689], [0.161, 3.307, 5.805], [8.515, 2.015, 5.632], [6.535, 4.897, 11.351], [8.812, 6.616, 12.07], [8.467, 1.35, 10.195], [2.851, 2.896, 9.578], [6.338, 6.661, 16.522], [6.122, 1.57, 8.959], [7.073, 1.446, 6.062], [10.377, 5.223, 7.557], [4.625, 1.343, 8.26], [3.629, 8.592, 5.916], [8.547, 4.93, 9.561], [6.535, 8.962, 5.912], [9.963, 1.967, 6.335], [4.356, 5.309, 8.176], [1.645, 4.774, 11.127], [9.2, 5.596, 5.237], [3.047, 4.18, 10.638], [2.908, 0.494, 10.331], [2.294, 10.196, 13.852], [9.433, 9.901, 8.791], [1.372, 5.433, 5.284], [4.016, 4.548, 5.165], [2.956, 5.472, 7.378], [5.168, 4.098, 7.452], [2.117, 0.875, 7.782], [5.723, 6.235, 17.994], [3.246, 7.139, 5.344], [9.157, 5.873, 8.41], [8.68, 3.442, 11.568], [4.322, 7.413, 23.835], [6.022, 3.539, 13.652], [0.825, 10.227, 23.79], [6.047, 10.348, 19.761], [2.674, 6.552, 18.209], [0.824, 3.607, 22.3], [4.325, 8.859, 22.313], [9.697, 1.333, 17.861], [6.077, 5.022, 21.818], [2.666, 5.139, 19.684], [7.91, 9.208, 20.243], [4.49, 1.048, 19.327], [4.324, 3.606, 22.302], [0.458, 0.95, 10.137], [0.02, 6.65, 17.089], [6.076, 10.272, 21.828], [0.824, 4.973, 23.775], [7.822, 10.226, 23.789], [7.826, 4.974, 23.775], [2.575, 5.021, 21.819], [7.648, 1.048, 19.316], [2.385, 1.296, 17.924], [2.569, 0.028, 19.585], [7.822, 2.169, 23.831], [8.807, 10.007, 15.789], [7.822, 7.414, 23.834], [7.863, 3.771, 20.112], [6.073, 6.269, 23.405], [1.004, 7.742, 18.486], [4.322, 2.167, 23.833], [0.824, 8.86, 22.315], [0.914, 2.625, 18.335], [9.573, 4.487, 15.844], [2.575, 2.492, 22.018], [9.574, 7.746, 22.023], [7.824, 8.86, 22.314], [9.573, 10.273, 21.833], [6.023, 5.04, 19.656], [6.073, 7.746, 22.022], [2.574, 10.273, 21.831], [9.573, 6.267, 23.405], [9.572, 1.025, 23.414], [2.574, 6.268, 23.405], [0.844, 9.131, 20.142], [9.549, 5.255, 19.785], [0.824, 2.169, 23.83], [9.617, 10.404, 19.584], [6.074, 1.021, 23.412], [5.868, 10.052, 14.359], [10.099, 1.048, 15.635], [4.41, 6.388, 20.039], [4.233, 9.121, 20.213], [0.833, 3.832, 20.102], [6.753, 5.416, 15.658], [9.118, 1.249, 13.967], [9.573, 2.494, 22.02], [4.328, 10.225, 23.787], [9.665, 8.565, 13.721], [4.325, 4.972, 23.775], [4.344, 3.865, 20.143], [0.732, 6.369, 19.899], [0.78, 1.132, 19.842], [4.308, 7.784, 18.559], [9.575, 5.021, 21.818], [6.072, 2.493, 22.019], [7.823, 3.608, 22.301], [2.575, 7.747, 22.023], [7.876, 6.285, 19.591], [7.996, 2.714, 18.262], [2.574, 1.024, 23.413], [0.417, 2.971, 16.231], [0.824, 7.413, 23.834], [4.892, 2.199, 15.975], [6.002, 8.966, 18.382], [9.748, 3.959, 13.948], [8.115, 3.05, 16.142], [7.2, 7.842, 13.66], [5.097, 1.392, 14.118], [0.147, 3.876, 12.143], [8.07, 2.79, 13.344], [7.67, 7.539, 16.811], [6.134, 3.529, 18.082], [9.416, 8.083, 16.129], [4.11, 2.442, 17.866], [6.188, 3.649, 15.839], [5.051, 7.566, 16.06], [2.602, 3.829, 18.134], [5.017, 8.191, 14.215], [9.55, 4.101, 18.106], [6.812, 6.808, 11.906], [7.903, 10.034, 13.896], [7.769, 8.024, 18.693], [2.619, 9.056, 18.189], [5.172, 6.181, 12.962], [1.185, 10.498, 15.006], [2.973, 8.929, 10.124], [10.206, 8.978, 11.839], [9.703, 8.91, 18.181], [1.349, 2.303, 12.112]]}, "structure_after_r2SCAN": {"cell_angstrom": [10.5, 10.5, 29.0], "elements": "O Si Si O Si Si O O O O O O O O Si Si O Si O O Si O Si O O O O O O O O O Si Si Si Si O Si O O O O O O O O O Si Si Si O O Si O Si Si Si O O Si O Si O O O O O O O O Si O O O O Hf O Hf Hf O O Hf O O Hf O O O O O O O O O Hf O O O O Hf Hf O Hf Hf Hf O O Hf O Hf O O Hf Hf Hf O Hf O Hf Hf O Hf O O O O O O O O O O O O Hf O O Hf O O Hf Hf O O O O O O O Sc Sc Mg O O Sc Sc Mg O O Sc O Mg Sc Mg O O O Mg Mg O O", "tags": "001111010100100111101010100001111000001110011111100001000101111000001001212112212111211222221112121212211222212222211212111111122121111222211212111111111111111111111111111", "positions_angstrom": [[3.792, 8.636, 7.552], [7.759, 6.128, 5.819], [9.661, 0.928, 9.193], [3.51, 0.784, 13.643], [0.047, 8.657, 8.807], [1.646, 1.1, 11.289], [2.529, 9.743, 5.623], [4.066, 5.204, 9.731], [0.84, 8.974, 7.426], [9.667, 7.305, 8.925], [9.82, 1.981, 7.955], [0.315, 0.647, 5.935], [1.022, 8.706, 10.089], [5.934, 2.507, 5.529], [5.158, 8.145, 8.293], [7.438, 0.393, 11.087], [10.037, 6.29, 14.434], [3.142, 1.511, 8.881], [6.124, 0.38, 10.108], [5.305, 6.587, 7.911], [9.281, 7.003, 13.192], [7.894, 6.068, 7.43], [5.476, 4.523, 12.471], [7.062, 10.428, 5.483], [6.545, 2.95, 9.624], [6.581, 5.103, 5.371], [7.075, 1.338, 7.681], [5.059, 8.904, 5.246], [7.426, 7.683, 5.41], [4.805, 8.375, 9.837], [1.64, 10.252, 12.252], [7.052, 1.146, 12.48], [7.671, 3.847, 10.395], [0.003, 4.905, 5.958], [1.467, 10.311, 6.708], [2.9, 5.617, 5.752], [6.392, 8.9, 7.551], [5.436, 4.038, 5.836], [4.131, 3.84, 11.835], [3.326, 8.628, 13.63], [8.247, 9.553, 11.476], [0.161, 3.307, 5.805], [8.515, 2.015, 5.632], [6.635, 4.784, 11.256], [9.226, 6.12, 11.861], [8.394, 1.274, 10.087], [2.85, 2.988, 9.464], [7.122, 6.329, 16.053], [6.11, 1.528, 8.947], [7.073, 1.446, 6.062], [10.377, 5.223, 7.557], [4.625, 1.343, 8.26], [3.629, 8.592, 5.916], [8.57, 4.846, 9.484], [6.535, 8.962, 5.912], [9.963, 1.967, 6.335], [4.356, 5.309, 8.176], [1.743, 4.959, 11.007], [9.2, 5.596, 5.237], [3.091, 4.216, 10.601], [2.921, 0.606, 10.269], [2.516, 10.027, 13.733], [9.47, 9.885, 8.759], [1.372, 5.433, 5.284], [4.016, 4.548, 5.165], [2.956, 5.472, 7.378], [5.168, 4.098, 7.452], [2.117, 0.875, 7.782], [6.531, 5.922, 17.535], [3.246, 7.139, 5.344], [9.157, 5.873, 8.41], [8.782, 3.305, 11.419], [4.967, 6.957, 23.307], [6.148, 3.51, 13.556], [1.469, 9.772, 23.262], [6.679, 9.918, 19.254], [3.299, 6.158, 17.668], [1.469, 3.152, 21.772], [4.969, 8.403, 21.785], [10.276, 0.99, 17.448], [6.721, 4.567, 21.291], [3.286, 4.746, 19.159], [8.55, 8.78, 19.707], [5.11, 0.622, 18.961], [4.968, 3.151, 21.775], [0.356, 0.839, 10.3], [0.47, 6.198, 16.726], [6.721, 9.816, 21.301], [1.468, 4.517, 23.247], [8.466, 9.771, 23.262], [8.471, 4.518, 23.248], [3.219, 4.565, 21.292], [8.251, 0.65, 18.882], [3.072, 0.933, 17.495], [3.204, -0.401, 19.085], [8.466, 1.713, 23.303], [9.109, 9.83, 15.459], [8.466, 6.958, 23.306], [8.496, 3.367, 19.627], [6.718, 5.813, 22.877], [1.638, 7.33, 17.996], [4.967, 1.711, 23.306], [1.469, 8.405, 21.788], [1.567, 2.212, 17.786], [10.03, 4.497, 15.567], [3.219, 2.037, 21.49], [10.219, 7.29, 21.496], [8.468, 8.404, 21.786], [10.217, 9.817, 21.306], [6.696, 4.665, 19.17], [6.718, 7.29, 21.494], [3.218, 9.818, 21.303], [10.218, 5.812, 22.878], [10.217, 0.57, 22.886], [3.218, 5.813, 22.877], [1.489, 8.683, 19.624], [10.188, 4.869, 19.28], [1.468, 1.713, 23.302], [10.245, 10.033, 19.097], [6.718, 0.566, 22.884], [6.103, 9.698, 14.011], [10.33, 0.974, 15.211], [5.042, 5.946, 19.482], [4.879, 8.65, 19.687], [1.428, 3.408, 19.542], [7.83, 4.989, 15.469], [9.541, 0.836, 13.387], [10.218, 2.038, 21.492], [4.972, 9.769, 23.259], [10.015, 8.461, 13.262], [4.97, 4.517, 23.248], [4.973, 3.421, 19.583], [1.399, 5.962, 19.411], [1.418, 0.691, 19.336], [4.954, 7.374, 18.029], [10.219, 4.565, 21.29], [6.717, 2.038, 21.491], [8.467, 3.152, 21.773], [3.219, 7.291, 21.495], [8.534, 5.921, 19.171], [8.574, 2.29, 17.792], [3.218, 0.568, 22.885], [0.898, 2.684, 15.829], [1.468, 6.958, 23.306], [5.506, 1.825, 15.752], [6.611, 8.595, 17.818], [10.008, 3.762, 13.725], [8.595, 2.396, 15.663], [7.697, 7.509, 13.421], [5.381, 1.124, 13.939], [0.13, 4.156, 11.905], [8.455, 2.5, 13.187], [8.344, 7.342, 16.254], [6.762, 3.224, 17.625], [10.111, 8.07, 15.65], [4.767, 2.131, 17.628], [6.745, 3.341, 15.546], [5.708, 6.991, 15.571], [3.213, 3.476, 17.609], [5.203, 7.914, 13.906], [9.98, 3.786, 17.588], [7.179, 6.568, 11.786], [8.134, 9.714, 13.684], [8.382, 7.614, 18.183], [3.26, 8.655, 17.655], [5.368, 6.123, 12.8], [1.368, 10.115, 14.884], [3.005, 8.998, 10.237], [10.34, 9.509, 11.649], [10.412, 8.602, 17.635], [1.478, 2.522, 11.911]]}, "run_times": ["melt and quench of 2 cells with the learned potential PET-MAD, 64 runs (171 atoms): 2,186 to 6,576 s each on 4 vCPUs (AMD EPYC, Intel Xeon).", "r²SCAN relaxation, 127 runs (171 atoms): 106 to 808 s each on 16 vCPUs (AMD EPYC, Intel Xeon).", "HSE06 single point, 4 runs (171 atoms): 643 to 748 s each on 16 vCPUs (AMD EPYC)."]}